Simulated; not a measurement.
{"formula": "CaLaPt", "space_group": "Amm2", "property": "Bader charges", "method": {"name": "r²SCAN, with Bader's analysis of the density", "program": "our DFT code", "known_error": "In our tests on over 100 crystals, our DFT code's and VASP's mean charges of an element differed by 0.01 e in the median, and by about 0.3 e at most, in perchlorates, where our DFT code's match a calculation with all the electrons."}, "notes": ["A Bader charge is not an oxidation state: in a salt it's usually smaller, and in an alloy it also counts how the atoms share the space.", "Our own script averages the atoms' charges, and gives any maximum of the density on a bond between two like atoms of a non-metal or metalloid to those atoms.", "Electrons between the atoms, as in an electride, count as an atom's unless the density has a maximum there.", "The values leave out spin–orbit coupling."], "caution": "The crystal's structure or ground state is in some doubt; see the notes after the results.", "structure": {"cell": {"a": 4.415, "b": 3.843, "c": 11.106}, "sites": [["Ca", "2a", 0, 0, 0], ["La", "2b", 0.5, 0, 0.2587], ["Pt", "2a", 0, 0, 0.727]], "relaxed_in": "r²SCAN", "starting_structure": "a calculated one from the Alexandria database"}, "values": {"mean_charges_e": {"Ca": 1.19, "La": 1.13, "Pt": -2.32}, "mean_basin_volumes_Å3": {"Ca": 20.2, "La": 30.4, "Pt": 43.6}}, "ground_state": {"method": "r²SCAN", "program": "our DFT code", "energy_above_hull_meV_per_atom": 71, "magnetic_order": "none"}, "notes_on_the_results": {"notes": ["The remaining notes are on the crystal's structure and ground state.", "Another structure of this formula, one from Alexandria in space group P4/mmm, lies 63 meV per atom below the crystal."]}, "run_times": {"this_property": ["Our DFT code, r²SCAN single point with Bader charges (3 atoms, 2,160 k-points): 67 s on 4 vCPUs (Intel Xeon)."]}}